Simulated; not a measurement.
{"formula": "Cs2LiEuCl6", "space_group": "Fm-3m", "property": "orbital make-up of the electronic states", "method": {"name": "r²SCAN+rVV10, with Löwdin's projections of the states", "program": "our DFT code", "known_error": "In our tests on 61 crystals, our DFT code and VASP agreed within 0.05 eV on a centre and 1 point on a share nine times in ten, but another choice of orbitals often changes a share by 10 to 60% of itself, and typically moves a centre by 0.1 eV, or by 0.3 for an early metal's d and 0.7 for a metal's p."}, "notes": ["Our DFT code projects the states on free atoms' orbitals, made orthogonal by Löwdin's method, and our own script averages over energy, so counts and shares are approximate.", "A shell's centre is the mean energy of the middle 80% of its filled states, over all its element's atoms, and its marks are the means around their 10% and 90% points. Its count includes its share of the bonds, so a formally empty shell has one too.", "Energies are from the valence-band top, and states are counted down to −12 eV, or −17 for Cs 5p, Eu 5d and Cl 3p. A shell may have gaps between its marks, so its centre is a mean and needn't be a level. Weight in a distant band can pull a mark far out, and the centre too.", "The shares of the highest filled and the lowest empty state are means over any states that are degenerate with them. Those within 0.3 eV can differ, since a flatter band nearby can outweigh that state.", "The rest of the states lies in shells that aren't named, such as most elements' outer s, or in no orbital, as between the atoms. Most metals' empty p shells aren't projected on, so their neighbours' counts and shares take in part of that weight.", "The empty d shell of Cs isn't projected on, so the other atoms' shares take in part of that weight.", "The d shell of Eu is wide enough to take in part of the neighbours' states, so its weight in the filled states can be too high.", "These states are calculated without spin–orbit coupling, which would split Cs 5p and Eu 4f.", "The remaining notes are on the crystal's structure and ground state.", "r²SCAN puts Eu's filled 4f levels too high, which narrows the gap of a compound of divalent Eu or closes it, and its volume can be 5% too small. It also binds trivalent Eu too weakly, by about 0.6 eV for each Eu atom beyond its usual error, in our test against measurement.", "Beside the open 4f shell of trivalent Ce, Eu or Yb, the gap in r²SCAN+rVV10 usually opens at the 4f levels, and was 4 to 8 times too narrow in our tests on five oxides.", "r²SCAN+rVV10 can choose the wrong magnetic order, or give one to a crystal that really has none."], "caution": "The crystal's structure or ground state is in some doubt; see the notes after the results.", "structure": {"cell": {"a": 10.459}, "sites": [["Cs", "8c", 0.25, 0.25, 0.25], ["Li", "4a", 0, 0, 0], ["Eu", "4b", 0.5, 0.5, 0.5], ["Cl", "24e", 0.2444, 0, 0]], "relaxed_in": "r²SCAN+rVV10", "starting_structure": "a calculated one from the Alexandria database"}, "values": {"filled_shells": {"Cs 5p": {"electrons_per_atom": 6.0, "centre_eV": -5.93, "lower_mark_eV": -6.0, "upper_mark_eV": -5.7}, "Eu 5d": {"electrons_per_atom": 1.8, "centre_eV": null, "lower_mark_eV": null, "upper_mark_eV": -1.2}, "Eu 4f": {"electrons_per_atom": 6.3, "centre_eV": -1.0, "lower_mark_eV": -1.6, "upper_mark_eV": -0.3}, "Cl 3p": {"electrons_per_atom": 5.6, "centre_eV": -1.21, "lower_mark_eV": -2.3, "upper_mark_eV": -0.4}}, "shares_within_0.3_eV_of_the_valence_band_top_percent": {"Cl 3p": 73, "Eu 4f": 26, "the rest": 1}, "shares_within_0.3_eV_of_the_conduction_band_bottom_percent": {"Eu 4f": 78, "Cl 3p": 21, "the rest": 1}, "shares_of_the_highest_filled_state_percent": {"Cl 3p": 68, "Eu 4f": 30, "the rest": 2}, "shares_of_the_lowest_empty_state_percent": {"Eu 4f": 91, "Cl 3p": 7, "the rest": 1}, "other_spins_edge_below_the_valence_band_top_eV": 0.17, "other_spins_edge_above_the_conduction_band_bottom_eV": 4.07, "top_and_bottom_have_opposite_spins": false}, "ground_state": {"method": "r²SCAN+rVV10", "program": "our DFT code", "energy_above_hull_meV_per_atom": 0, "magnetic_order": "ferromagnetic", "kind_of_order_is_decided_in_this_method": false}, "notes_on_the_results": {"notes": ["Part of Eu 5d lies far down, among the s bands, which pull its lower mark down to −13.5 eV, and can pull its centre too, which comes out at −4.16 eV, so neither is given as a value.", "The highest energy at which Cs 5p holds most of the states is −5.80 eV, and the next band begins 2.70 eV above that.", "The remaining notes are on the crystal's structure and ground state.", "Its Eu has a moment of about 6 μB, which marks it as trivalent, or nearly so. The real trivalent ion has no moment in its ground state, since its orbital moment, which is left out here, cancels its spin. r²SCAN+rVV10 also puts its one empty majority-spin 4f level at or just above the Fermi level, which closes any real gap or makes it far too narrow.", "The magnetic order is undecided, since the lowest states are too close to rank with confidence.", "A distortion to a lower symmetry strains the crystal by up to 0.9%, which is averaged out in the structure that is given."]}, "run_times": {"this_property": ["Our DFT code, r²SCAN+rVV10 single point with density of states (10 atoms, 5×5×5 k-mesh, 9×9×9 k-mesh for the density of states, spin-polarised): 37 s on 16 vCPUs (Intel Xeon)."]}}